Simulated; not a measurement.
{"formula": "Al4GeO8", "space_group": "C2/m", "property": "point defect", "of": {"defect": "N on O's site", "site": ["O", "4i", 0.4386, 0, 0.0773]}, "method": {"name": "r²SCAN supercell at one k-point, searched from several starting structures in PBEsol, corrected for its size, and set against HSE06's band edges", "program": "VASP 6.6.1, with our DFT code for the band edges and the permittivity, and pydefect 0.10.1 for the correction", "known_error": "Twenty-four acceptors' levels were 0.26 eV from measured ones on average, and mostly too deep; formation energies were 0.5 eV off for Schottky and Frenkel pairs, nearly all in halides, and a like calculation of neutral oxygen vacancies was 0.8 eV off."}, "notes": ["The remaining notes are on the crystal's structure and ground state.", "The gap in r²SCAN is typically 20 to 30% too narrow, by our tests."], "caution": "Some of these results are doubtful; see the notes after them.", "structure": {"cell": {"a": 11.731, "b": 2.911, "c": 9.144, "beta": 124.61}, "sites": [["Al", "4i", 0.2396, 0, 0.6357], ["Al", "4i", 0.4622, 0, 0.2856], ["Ge", "2a", 0, 0, 0], ["O", "4i", 0.1072, 0, 0.69], ["O", "4i", 0.1651, 0, 0.2205], ["O", "4i", 0.3557, 0, 0.5403], ["O", "4i", 0.4386, 0, 0.0773]], "relaxed_in": "r²SCAN", "starting_structure": "a calculated one, made by putting other elements into a structure from the Materials Project or the Crystallography Open Database and relaxing it with the learned potential PET-OMat"}, "values": {"host_band_gap_eV": 5.95, "stable_charges": [0, -1], "further_charges_may_be_stable": true, "transition_levels": [{"charges": "0/-1", "above_valence_band_eV": 2.9, "below_conduction_band_eV": 3.05}], "formation_energy_with_fermi_level_at_valence_band_top_eV": {"0": 2.84, "-1": 5.75}, "formation_energy_with_fermi_level_in_mid_gap_eV": 2.77, "growth_for_these_energies": {"favours_the_defect": "most", "chemical_potentials_from_elements_at_0_K_eV": {"N": -1.03, "O": -2.78}, "in_equilibrium_with": ["the phases into which the crystal would decompose, in its place", "elemental Ge", "N₂ gas at 1000 K and 1 bar", "solid Al₂O₃ from the Materials Project", "solid Al₂GeO₅ (structure by analogy)"]}, "unpaired_electrons": {"0": 1, "-1": 0}, "capture_of_a_carrier": {"charge_before": 0, "captures": "electron", "zero_phonon_line_eV": 3.04, "relaxation_energy_eV": 1.36, "mean_phonon_energy_meV": 76, "huang_rhys_factor": 17.9, "classical_barrier_to_nonradiative_capture_eV": 0.52, "emission_peak_if_radiative_eV": 1.68, "emission_width_at_300_K_eV": 0.8}}, "ground_state": {"method": "r²SCAN", "program": "our DFT code", "energy_above_hull_meV_per_atom": 16, "magnetic_order": "none"}, "notes_on_the_results": {"notes": ["Charges from +1 to −1 were calculated, in a supercell of 104 atoms whose images lie 10.8 Å apart. There, at one mean-value k-point, away from Γ, VASP relaxed eleven defect structures with PBEsol, and then, with r²SCAN, the best at each charge that the defect held. A relaxation stops, often at its first step in the second functional, once it is predicted to gain under 4 meV more in the first or 8 meV in the second, and that gain is counted. One that runs out of steps may have up to 50 meV left. The size correction (after Kumagai and Oba) uses a static permittivity of 7.5 to 9.0 by axis. Of three sites it is on the one that is lowest at a charge of −1, by 0.34 and 0.63 eV in PBEsol. Its other charges were started only there, and on another site its levels may differ. Of the four sites that O has, only three were calculated.", "Aligned by the mean electrostatic potential, HSE06's valence-band top lies 0.92 eV below r²SCAN's, and its conduction-band bottom 0.23 eV above r²SCAN's, whose gap is 4.79 eV with the supercell's settings. Unless it is said below, a deep level stays put while those edges move, so its depth changes by that edge's shift.", "At a charge of −1, it has 1 Al at 1.77 Å and 2 Ge at 1.86 Å, where O had 1 Al at 1.76 Å and 2 Ge at 1.93 Å. At a charge of 0, with one unpaired electron and 78% of the atoms' spin on one N, it has 1 Al at 1.85 Å and 2 Ge at 1.94 Å, where O had 1 Al at 1.76 Å and 2 Ge at 1.93 Å. At a charge of +1, it has 1 Al at 1.87 Å and 2 Ge at 1.95 Å, where O had 1 Al at 1.76 Å and 2 Ge at 1.93 Å.", "These energies put the crystal 16 meV per atom above its competing phases of other formulas, which is within the functional's error, so it is taken as level with them, which narrows the chemical potentials' range or fixes them.", "At a charge of 0 the defect can capture an electron from the conduction-band bottom, which frees 3.04 eV. The atoms then move, by 1.8 amu^½ Å in mass-weighted distance, and give 1.36 eV to phonons, so the emission peaks at 1.68 eV. Of that relaxation, 0.41 eV is the correction for the cell's size, mostly for the ions' polarisation beyond it. The motion and its forces are only those within the cell. By the forces that set off that motion, the phonons' mean energy is 76 meV, and so the Huang–Rhys factor is 18. That makes the band 0.76 eV wide at half its height in the cold, and 0.80 eV at 300 K. The two states' parabolas cross 0.52 eV up, which is the classical barrier to capture without light. Any error in HSE06's gap passes into these energies. Stiff modes rule the phonons' mean energy, so the Huang–Rhys factor is a lower bound. The electron is taken from its band's edge, though by this method it first traps itself in this crystal, by perhaps 0.29 eV, which would lower the zero-phonon line by as much. In our tests in GaN, this method's emission peaks were 0.15 to 0.9 eV too low.", "At a charge of +1, but for the move of the valence-band top to HSE06's, holes are bound hardly more deeply than in the perfect crystal, if at all, and may lie on the host. So that charge isn't counted. Whether a charge more positive than 0 is stable isn't known, since that turns on an energy that this method can't give.", "These numbers aren't settled, and are only for information. With the Fermi level at the valence-band top, the formation energy came out at 2.57 eV at a charge of +1. Counted from the valence-band top, the runs put the level (+1/0) at 0.27 eV.", "N₂ and O₂ are taken as no richer than at 1000 K and 1 bar, and all else is at 0 K. With the Fermi level less than 0.20 eV below the conduction-band bottom its energy is below zero, so it would form until it had pushed the Fermi level back.", "Only the nearest neighbours are listed, so longer bonds may be left out. HSE06 often makes so wide a gap too narrow, by a few tenths of an eV or, in the widest, by over 2 eV, so levels may lie further from one edge or both than is given, and one just inside the true gap may be missed. The edges' error also passes into the formation energies of charged states, and of those with a shallow or localised carrier."]}, "run_times": {"this_property": ["Our DFT code, r²SCAN single point (13 atoms, 80 k-points): 5 s on 4 vCPUs (Intel Xeon).", "Our DFT code, HSE06 single point with band energies (13 atoms, 48 k-points, bands at 1 k-point): 23 s on 16 vCPUs (Intel Xeon).", "Our DFT code, r²SCAN single point with band energies (13 atoms, 144 k-points, bands at 4 k-points): 9 s on 4 vCPUs (Intel Xeon Platinum 8488C).", "Our DFT code, r²SCAN DFPT Γ-point phonons, permittivity and Born charges with their ground state (13 atoms, 80 k-points, further k-points of its own for the field's response): 13 s on 16 vCPUs (AMD EPYC).", "pydefect, finite-size charge corrections, 12 runs: 2 to 3 s each on 4 vCPUs (AMD EPYC), summing to 32 s.", "Its runs, timed or not, include those on the perfect crystal, and any on an element, but not those behind its hull of competing phases."]}}